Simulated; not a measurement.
{"formula": "BaLa2Ti3O10", "space_group": "Cmcm", "property": "refractive index and optical absorption", "method": {"name": "r²SCAN by independent particles, moved to HSE06's gap, without excitons, local fields, phonons or spin–orbit coupling", "program": "dft", "known_error": "In our tests on 54 crystals with direct gaps over 1.2 eV, it missed the refractive index measured below the gap by 3% on average, while Abbe numbers were about a quarter too high, and absorption near the edge was often only half the measured."}, "notes": ["r²SCAN misplaces the f levels of La, so the transitions from or to them are unreliable.", "The onsets share the error of HSE06's gap. In our tests on 25 oxides of early transition metals to which it gave 2 to 4 eV, HSE06 missed the measured gap, mostly an edge of absorption, by 0.4 eV on average, and was usually too wide.", "Coordinates of k are in the reciprocal axes of the conventional cell.", "The remaining notes are on the crystal's structure and ground state.", "The gap in r²SCAN is typically 20 to 30% too narrow, by our tests."], "structure": {"cell": {"a": 3.914, "b": 28.368, "c": 7.679}, "sites": [["Ba", "4c", 0, 0.2589, 0.25], ["La", "4c", 0, 0.4266, 0.25], ["La", "4c", 0, 0.579, 0.25], ["Ti", "4a", 0, 0, 0], ["Ti", "8f", 0, 0.1474, 0.5039], ["O", "4b", 0, 0.5, 0], ["O", "4c", 0, 0.1456, 0.25], ["O", "4c", 0, 0.875, 0.25], ["O", "4c", 0, 0.9865, 0.25], ["O", "8f", 0, 0.0669, 0.0424], ["O", "8f", 0, 0.2081, 0.5433], ["O", "8f", 0, 0.367, 0.0064]], "relaxed_in": "r²SCAN", "starting_structure": "a calculated one from the Materials Project"}, "values": {"refractive_index_at_long_wavelengths": 2.16, "electronic_permittivity": 4.65, "refractive_index_at_589_nm": 2.22, "refractive_index_at_589_nm_by_polarisation": {"along a": 2.21, "along b": 2.23, "along c": 2.22}, "birefringence_at_long_wavelengths": 0.029, "birefringence_at_589_nm": 0.025, "abbe_number": 26, "onset_of_direct_absorption_at_1_per_μm_eV": 4.12, "onset_above_band_gap_eV": 0.51, "onset_of_direct_absorption_at_10_per_μm_eV": 4.73, "direct_absorption_at_589_nm_per_μm": 0, "efficiency_of_an_ideal_solar_cell_0.5_μm_thick_by_direct_absorption_percent": 0.1}, "ground_state": {"method": "r²SCAN", "program": "dft", "energy_above_hull_meV_per_atom": 0, "magnetic_order": "none"}, "notes_on_the_results": {"notes": ["Every transition is moved up by 1.08 eV, which makes the least direct gap 3.65 eV, as in HSE06. The band gap in HSE06 is 3.61 eV, and without phonons nothing is absorbed between the two.", "The transition across r²SCAN's least direct gap, at the zone-boundary point k = (0, 1, 0), is weak: its Kane energy 2|p|²/m is 0.14 eV, as a mean over polarisations (0.15 along a, 0.00 along b and 0.26 along c). That is summed over the 2 transitions within about 0.03 eV of the lowest. The first transition at that point whose mean Kane energy is 1 eV or more lies 0.83 eV higher.", "Direct absorption that is under 1 per μm, but can still matter in a thick piece, begins at the least direct gap of 3.65 eV.", "Some polarisation reaches 1 per μm at 4.08 eV, and at 4.69 eV all of them do, a spread of 0.61 eV. By axis, it is first reached at 4.08 eV along a, 4.69 eV along b and 4.11 eV along c. In between, the strongest absorption falls back to 1.7 per μm, at 4.20 eV.", "Up to 11 eV, the mean ε₂, smoothed, has peaks of 6.1 at 6.2 eV and 5.3 at 9.0 eV."]}, "run_times": {"this_property": ["HSE06 single point with band energies (32 atoms, 36 k-points, bands at 2 k-points): 6.8 min on 16 vCPUs (Intel Xeon).", "r²SCAN single point with independent-particle optics (32 atoms, 60 k-points, 181 empty bands): 19 min on 4 vCPUs (AMD EPYC).", "r²SCAN single point with independent-particle optics (32 atoms, 60 k-points, 1 k-point for the optics, 138 empty bands): 15 s on 16 vCPUs (AMD EPYC).", "Together these used 3.2 vCPU-hours."]}}